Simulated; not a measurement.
{"formula": "CdS", "space_group": "P6_3mc", "property": "the electronic permittivity and Born charges in a chosen functional, on the same structure", "method": {"name": "the electrons' response, starting from the crystal as relaxed in r²SCAN+rVV10", "program": "our DFT code", "settings": {"functional": "hse06"}, "run_in": "HSE06", "as_run": ["Our DFT code calculated the response to a field by perturbation theory in HSE06, on the structure from r²SCAN+rVV10."], "by_quantity": ["birefringence: HSE06, on the structure from r²SCAN+rVV10, of the electrons alone, at long wavelengths; in size", "electronic permittivity: HSE06, on the structure from r²SCAN+rVV10", "refractive index: HSE06, on the structure from r²SCAN+rVV10, of the electrons alone, at long wavelengths"], "in_general": "Perturbation theory in the chosen functional, with no U, gives the electrons' response to a uniform field, with local fields and exchange and correlation. The structure and magnetic order stay the ground state's, so a difference between functionals is the electrons' alone. Against about 20 crystals' measurements, the mean permittivity in PBEsol was typically 10% high, in r²SCAN 4% high and in HSE06 2% off, more at narrow gaps. Our DFT code, or in a repeat VASP, gives the permittivity and the Born charges, and our own scripts impose the crystal's symmetry and the charges' sum rule, and take square roots for the indices."}, "notes": ["Our DFT code calculated the response to a field by perturbation theory in HSE06, on the structure from r²SCAN+rVV10."], "structure": {"cell": {"a": 4.146, "c": 6.731}, "sites": [["Cd", "2b", "1/3", "2/3", 0], ["S", "2b", "1/3", "2/3", 0.3773]], "relaxed_in": "r²SCAN+rVV10", "starting_structure": "a measured one from the Crystallography Open Database"}, "values": {"electronic_permittivity_in_HSE06": 5.09, "refractive_index_in_HSE06": 2.255, "birefringence_in_HSE06": 0.014}, "notes_on_the_results": {"notes": ["Electronic permittivity ε∞, with the ions held: 5.06 in the plane of a and b and 5.13 along c, with a mean of 5.09. Well below the gap and above the vibrations, the mean gives a refractive index of 2.255, and the birefringence is 0.014, with the higher index for a field along c.", "Born charges in e, as means over directions: Cd +2.16, S −2.16."]}, "run_times": {"this_calculation": ["Our DFT code, HSE06 single point (4 atoms, 75 k-points): 19 s on 16 vCPUs (Intel Xeon).", "Our DFT code, HSE06 DFPT permittivity and Born charges with their ground state (4 atoms, 75 k-points, 600-point k-mesh for the field's response in a reduced basis, 18-point k-mesh for the exact exchange in that response): 2.8 min on 16 vCPUs (Intel Xeon).", "Together these used 49 vCPU-minutes."]}}